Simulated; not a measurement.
{"formula": "Rb2Al2As2O7", "space_group": "P-3m1", "property": "relaxed structure and formation energy", "method": {"name": "r²SCAN", "program": "dft", "known_error": "On oxides and halides in our tests, it missed measured formation enthalpies by 0.07 eV per atom and volumes by 1% on average. Its competing phases and elements may have used any of our builds. Put on one zero, their energies agreed within 0.13 meV per atom in nine of ten, but about one magnetic run in fifty ended in another state."}, "notes": ["A learned potential took the relaxation's first steps, and DFT finished it. No distortion of lower symmetry was looked for, except any that an order of spins or orbitals brings, so the crystal may be unstable against one.", "The hull is built from a list of measured and predicted phases of these elements, in the same method. Most of those were relaxed by a learned potential and then loosely by DFT, which in a few left the potential's cell as it was.", "A label such as O1 counts that element's sites, in the structure's order.", "The formation energy is relative to bcc Rb, fcc Al, black As (not its usual form) and O₂ molecules.", "The gap in r²SCAN is typically 20 to 30% too narrow, by our tests."], "values": {"formation_energy_eV_per_atom": -2.317, "energy_above_hull_meV_per_atom": 0, "cohesive_energy_eV_per_atom": 4.96, "band_gap_eV": 4.81, "gap_is_direct": false, "least_direct_gap_eV": 4.84, "density_g_per_cm3": 3.61, "volume_Å3_per_atom": 17.23, "magnetic_order": "none", "dimensions_of_bonding": 3, "is_polar": false, "nearest_neighbours_Å": {"Al–O": 1.69, "As–O": 1.78, "Rb–O": 2.96}, "neighbours": {"Rb": "9 O (6 at 2.96 and 3 at 3.11 Å)", "Al": "4 O (1 at 1.69 and 3 at 1.78 Å) [AlO₄ tetrahedron, angles 106 to 113°]", "As": "3 O at 1.78 Å [AsO₃ trigonal pyramid]", "O1": "2 Al at 1.69 Å (180° apart)", "O2": "1 Al at 1.78 Å, 1 As at 1.78 Å (Al–O–As 126°) and 3 Rb (2 at 2.96 and 1 at 3.11 Å)"}, "shortest_distances_of_other_pairs_Å": {"Al–Al": 3.38, "Rb–Rb": 3.55, "Rb–Al": 3.64}, "lowest_mixture_of_other_formulas": [{"formula": "RbAsO2", "space_group": "Pbcm", "share_of_atoms": 0.615, "formation_energy_eV_per_atom": -1.642, "structure_is_from": "the Materials Project"}, {"formula": "Al2O3", "space_group": "R-3c", "share_of_atoms": 0.385, "formation_energy_eV_per_atom": -3.308, "structure_is_from": "the Materials Project"}], "energy_above_that_mixture_meV_per_atom": -34}, "structure": {"cell": {"a": 5.495, "c": 8.566}, "sites": [["Rb", "2d", "1/3", "2/3", 0.4065], ["Al", "2c", 0, 0, 0.1975], ["As", "2d", "1/3", "2/3", 0.8294], ["O", "1a", 0, 0, 0], ["O", "6i", 0.1727, 0.8273, 0.7222]], "relaxed_in": "r²SCAN", "before_relaxation": {"source": "a calculated one, made by putting other elements into a structure from the Materials Project or the Crystallography Open Database and relaxing it with the learned potential PET-OMat", "space_group": "P-3m1", "cell": {"a": 5.566, "c": 8.82}, "sites": [["Rb", "2d", "1/3", "2/3", 0.4032], ["Al", "2c", 0, 0, 0.1941], ["As", "2d", "1/3", "2/3", 0.8296], ["O", "1a", 0, 0, 0], ["O", "6i", 0.1715, 0.8285, 0.7248]]}}, "notes_on_the_results": {"notes": ["Through its 4 O, Al shares corners with 1 Al (Al–O–Al 180°) and 3 As. Through its 3 O, As shares corners with 3 Al. That count leaves out Rb.", "Another structure of this formula, one from OQMD in space group Imm2, lies 18 meV per atom above the crystal.", "The relaxed crystal is itself among the listed phases, one built by analogy with a form of Rb₂Al₂Sb₂O₇.", "No moments survive from a start with parallel spins.", "The band gap is indirect, from a point near k = (0.25, 0.25, 0) to K. At their nearest, the two edges' k-points lie 0.19 Å⁻¹ apart. The least direct gap lies at K. Here k is in the reciprocal axes of the conventional cell."]}, "run_times": {"relaxation_and_ground_state": ["The learned potential PET-MAD, first guess at the structure, which DFT may not use (13 atoms): 11 s on 4 vCPUs (AMD EPYC).", "r²SCAN single point, 2 runs (13 atoms): 8 s (240 k-points) and 9 s (75 k-points, spin-polarised) on 4 vCPUs.", "r²SCAN relaxation (13 atoms, 75 k-points, 6 steps): 9 s on 4 vCPUs (AMD EPYC).", "r²SCAN single point with band energies, 2 runs (13 atoms, 75 k-points): 9 s (bands at 20 k-points) and 12 s (bands at 39 k-points) on 4 vCPUs (Intel Xeon).", "Together these used 3.9 vCPU-minutes."]}}